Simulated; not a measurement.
{"formula": "K6BrF5", "space_group": "C2/m", "property": "spin–orbit splittings at the band edges", "method": {"name": "r²SCAN with spin–orbit coupling", "program": "dft", "known_error": "In our tests on 11 semiconductors with no atom heavier than tellurium, r²SCAN's split-off energies were typically 5% under the measured ones (in Carrier and Wei, arXiv:cond-mat/0403409), while its gaps are usually too narrow, and its spin splittings have had only one test against measurement (Sakano et al., arXiv:1205.3005)."}, "notes": ["The bands, and so the gap, were made self-consistent with spin–orbit coupling, with no atom moved.", "The crystal has an inversion, which with time reversal keeps every level twofold, so no band's spins are split.", "The remaining notes are on the crystal's structure and ground state.", "The gap of a halide in r²SCAN is typically 25 to 35% too narrow, by our tests."], "structure": {"cell": {"a": 6.871, "b": 11.816, "c": 6.814, "beta": 110.07}, "sites": [["K", "4i", 0.2701, 0, 0.7207], ["K", "8j", 0.2208, 0.3137, 0.7427], ["Br", "2a", 0, 0, 0], ["F", "2d", 0, 0.5, 0.5], ["F", "4g", 0, 0.3312, 0], ["F", "4h", 0, 0.1623, 0.5]], "relaxed_in": "r²SCAN", "starting_structure": "a calculated one from the Alexandria database"}, "values": {"r²SCAN_gap_without_the_coupling_eV": 5.75, "r²SCAN_gap_with_the_coupling_eV": 5.65, "valence_top_at": "Γ", "conduction_bottom_at": "Γ", "valence_split_off_energy_eV": 0.38, "valence_spin_splitting_meV": 0, "valence_spin_splitting_coefficient_α_eV_Å": 0, "conduction_spin_splitting_meV": 0, "conduction_spin_splitting_coefficient_α_eV_Å": 0}, "ground_state": {"method": "r²SCAN", "program": "dft", "energy_above_hull_meV_per_atom": 63, "magnetic_order": "none"}, "notes_on_the_results": {"notes": ["Without the coupling, the valence edge at Γ has three levels within 102 meV. With it, the second pair of levels there lies 71 meV lower than the first, and the third 428 meV lower. That fits one threefold level which the crystal field has split, with a split-off energy of 385 meV, though the levels' orbitals weren't examined.", "Without the coupling, the conduction edge isn't a threefold level that lies clear of the other bands, so it gets no split-off energy."]}, "run_times": {"this_property": ["r²SCAN+SOC single point with band energies (12 atoms, 36 k-points, with a search for the band edges over many further k-points): 17 s on 16 vCPUs (Intel Xeon)."]}}